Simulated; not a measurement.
{"formula": "SrLaScO4", "space_group": "Cmc2_1", "property": "Seebeck coefficient against doping and temperature", "of": {"carriers": "holes"}, "method": {"name": "Boltzmann equation at a constant relaxation time, on HSE06's bands with spin–orbit coupling, as our own script fitted them to its levels and r²SCAN's", "program": "The DFT code and BoltzTraP2 26.3.1", "known_error": "In our only tests with gaps over 1 eV in r²SCAN, on three oxides and TiCoSb, whose gaps reach 2.2 eV, it fell short of all 14 measured coefficients, typically by a third."}, "notes": ["BoltzTraP2 interpolated the bands from 177 k-points that symmetry leaves distinct, and misses further points near the edges by about 2 meV.", "Each mass is that of one parabolic band with as many holes and the same conductivity or Seebeck coefficient.", "While one sign of carrier conducts, the coefficient depends on how the relaxation time changes with energy, and not on its length. The second set of values has scattering in proportion to the density of states, which in doped crystals missed measurements by more, nearly always falling short, and sometimes had the wrong sign.", "Doping only moves the Fermi level in the static crystal's bands, which is crude at 10²¹ per cm³. Phonon drag and polarons are left out, and whether the crystal can be so doped or so heated isn't calculated.", "The remaining notes are on the crystal's structure and ground state.", "The gap in r²SCAN is typically 20 to 30% too narrow, by our tests."], "caution": "Some of these results are doubtful; see the notes after them.", "structure": {"cell": {"a": 5.686, "b": 12.434, "c": 5.841}, "sites": [["Sr", "4a", 0, 0.1052, 0], ["La", "4a", 0, 0.3916, 0.0285], ["Sc", "4a", 0, 0.2463, 0.5162], ["O", "4a", 0, 0.0832, 0.5735], ["O", "4a", 0, 0.4274, 0.4333], ["O", "8b", 0.2462, 0.2704, 0.7685]], "relaxed_in": "r²SCAN", "starting_structure": "a calculated one from the Materials Project"}, "values": {"net_doping_per_cm3": [1e+18, 1e+19, 1e+20, 1e+21], "seebeck_coefficient_microvolt_per_K": {"300 K": [616, 419, 233, 111], "600 K": [758, 560, 365, 187], "900 K": [822, 624, 426, 235]}, "seebeck_coefficient_with_scattering_by_density_of_states_microvolt_per_K": {"300 K": [529, 332, 146, -9], "600 K": [656, 458, 262, 80], "900 K": [730, 532, 334, 144]}, "seebeck_coefficient_by_axis_microvolt_per_K": {"a": {"300 K": [606, 408, 220, 91], "600 K": [743, 545, 349, 174], "900 K": [815, 617, 419, 230]}, "b": {"300 K": [734, 540, 376, 230], "600 K": [855, 657, 459, 259], "900 K": [874, 675, 477, 276]}, "c": {"300 K": [628, 431, 246, 117], "600 K": [761, 563, 367, 185], "900 K": [816, 618, 420, 226]}}, "conductivity_over_relaxation_time_1e18_per_ohm_m_s": {"300 K": [0.017, 0.17, 1.5, 9.4], "600 K": [0.0078, 0.077, 0.75, 6.1], "900 K": [0.0049, 0.048, 0.48, 4.3]}, "conductivity_over_relaxation_time_by_axis_1e18_per_ohm_m_s": {"a": {"300 K": [0.034, 0.33, 3.0, 16], "600 K": [0.014, 0.14, 1.3, 10], "900 K": [0.0081, 0.081, 0.8, 7.0]}, "b": {"300 K": [0.0015, 0.015, 0.15, 2.2], "600 K": [0.002, 0.02, 0.2, 2.0], "900 K": [0.0017, 0.017, 0.17, 1.7]}, "c": {"300 K": [0.015, 0.15, 1.4, 9.8], "600 K": [0.0076, 0.076, 0.74, 6.1], "900 K": [0.0047, 0.047, 0.47, 4.2]}}, "fermi_level_below_the_valence_band_top_eV": {"300 K": [-0.12, -0.06, 0.0, 0.09], "600 K": [-0.33, -0.21, -0.09, 0.04], "900 K": [-0.57, -0.4, -0.22, -0.03]}, "conductivity_mass_in_electron_masses": {"300 K": [1.7, 1.7, 1.8, 3.0], "600 K": [3.6, 3.6, 3.7, 4.6], "900 K": [5.8, 5.8, 5.9, 6.5]}, "seebeck_mass_in_electron_masses": {"300 K": [2.6, 2.6, 2.7, 4.1], "600 K": [3.9, 3.9, 4.0, 4.3], "900 K": [4.3, 4.3, 4.3, 4.3]}, "highest_power_factor_over_relaxation_time_1e10_W_per_m_K2_s": {"300 K": 12, "600 K": 21, "900 K": 24}, "doping_at_that_power_factor_per_cm3": {"300 K": 1e+21, "600 K": 1e+21, "900 K": 1e+21}, "seebeck_coefficient_at_that_power_factor_microvolt_per_K": {"300 K": 111, "600 K": 187, "900 K": 235}, "gap_of_these_bands_eV": 5.39}, "ground_state": {"method": "r²SCAN", "program": "dft", "energy_above_hull_meV_per_atom": 33, "magnetic_order": "none"}, "notes_on_the_results": {"notes": ["The bands are r²SCAN's, corrected by a fit to HSE06's own levels at 50 k-points. Near the edges the fit misses a point that is left out of it by about 11 meV, on average.", "The bands have a gap of 5.39 eV, against a gap of 4.23 eV in r²SCAN with spin–orbit coupling. HSE06 places f bands only roughly, so these results would be unreliable if the narrow f bands of La lay near a band edge, which this calculation doesn't tell.", "Within 0.3 eV of their top, the valence bands have maxima at the zone-boundary point k = (0, 1, 0) (one valley), at Γ (one valley, 0.11 eV lower), at a point near k = (0.18, 0.99, 0.5) (2 valleys, in one spin–orbit branch, 0.19 eV lower), at a point near k = (0.25, 0, 0.5) (2 valleys, in one spin–orbit branch, 0.19 eV lower) and further off at other points. Here k is in the reciprocal axes of the conventional cell. Valleys with a barrier of under 15 meV between them count as one. Where the coupling parts the spins, a valley that is named for a point may lie beside it.", "The values without an axis are for grains of all orientations side by side. It can conduct under 5% as well along b as it does at best, so the coefficient there is of little use.", "The highest power factor is sought among the dopings of 10¹⁷ to 10²¹ per cm³ that give the coefficient the carriers' own sign, and leave the Fermi level within 0.5 eV of the gap. At 300, 600 and 900 K it is still rising at one of those limits."]}, "run_times": {"this_property": ["r²SCAN+SOC single point with band energies, 6 runs (14 atoms, 48 k-points): from 15 s (bands at 22 k-points) to 26 s (bands at 75 k-points) on 16 vCPUs, summing to 2.0 min.", "Gaussian-process model of a hybrid's correction to the bands, 4 runs: 1 to 4 s each on 4 vCPUs (Intel Xeon), summing to 9 s.", "HSE06+SOC single point with band energies, 3 runs (14 atoms, 3×3×3 k-mesh, light settings): from 2.1 min to 5.8 min (both of those: bands at 12 k-points) on 16 vCPUs, summing to 13 min.", "BoltzTraP2, band interpolation and Boltzmann transport (14 atoms, 38 bands, 177 irreducible k-points): 11 s on 4 vCPUs (Intel Xeon).", "BoltzTraP2, band interpolation and search for valleys (14 atoms, 38 bands, 177 irreducible k-points): 3 s on 4 vCPUs (Intel Xeon).", "Together these used 4.0 vCPU-hours."]}}